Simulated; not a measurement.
{"formula": "Mg12In3Ga", "space_group": "P4/mmm", "property": "orbital make-up of the electronic states", "method": {"name": "r²SCAN, with Löwdin's projections of the states", "program": "our DFT code", "known_error": "In our tests on 61 crystals, our DFT code and VASP agreed within 0.05 eV on a centre and 1 point on a share nine times in ten, but another choice of orbitals often changes a share by 10 to 60% of itself, and typically moves a centre by 0.1 eV, or by 0.3 for an early metal's d and 0.7 for a metal's p."}, "notes": ["Our DFT code projects the states on free atoms' orbitals, made orthogonal by Löwdin's method, and our own script averages over energy, so counts and shares are approximate.", "A shell's centre is the mean energy of the middle 80% of its filled states, over all its element's atoms, and its marks are the means around their 10% and 90% points. Its count includes its share of the bonds, so a formally empty shell has one too.", "Energies are from the Fermi level, and states are counted down to −17 eV. A shell may have gaps between its marks, so its centre is a mean and needn't be a level. Weight in a distant band can pull a mark far out, and the centre too.", "Densities of states are of both spins, and are converged to about 5%, except beside narrow peaks and in dips. Those at the Fermi level are averaged over about 0.1 eV, so beside a steep edge they take in its tail.", "These states are calculated without spin–orbit coupling, which would split In 5p."], "caution": "Some of these results are doubtful; see the notes after them.", "structure": {"cell": {"a": 4.431, "c": 17.679}, "sites": [["Mg", "1a", 0, 0, 0], ["Mg", "1b", 0, 0, 0.5], ["Mg", "2g", 0, 0, 0.2542], ["Mg", "4i", 0, 0.5, 0.127], ["Mg", "4i", 0, 0.5, 0.3815], ["In", "1c", 0.5, 0.5, 0], ["In", "2h", 0.5, 0.5, 0.2537], ["Ga", "1d", 0.5, 0.5, 0.5]], "relaxed_in": "r²SCAN", "starting_structure": "a calculated one from the Alexandria database"}, "values": {"filled_shells": {"In 5s": {"electrons_per_atom": 1.7, "centre_eV": -5.6, "lower_mark_eV": -7.7, "upper_mark_eV": -1.9}, "In 5p": {"electrons_per_atom": 3.5, "centre_eV": -2.5, "lower_mark_eV": -5.2, "upper_mark_eV": -0.5}, "Ga 4s": {"electrons_per_atom": 1.7, "centre_eV": -6.07, "lower_mark_eV": -8.0, "upper_mark_eV": -2.3}, "Ga 4p": {"electrons_per_atom": 3.5, "centre_eV": -2.42, "lower_mark_eV": -5.1, "upper_mark_eV": -0.5}}, "states_at_the_fermi_level_per_eV_per_atom": 0.38, "mean_states_per_eV_per_atom_in_ranges_from_the_fermi_level": {"−1.5 to 0 eV": 0.38, "−0.3 to 0 eV": 0.37, "0 to 0.3 eV": 0.38, "0 to 1.5 eV": 0.36}, "shares_at_the_fermi_level_percent": {"In 5p": 31, "Ga 4p": 11, "In 5s": 3, "Ga 4s": 1, "the rest": 54}, "states_at_the_fermi_level_per_eV_per_atom_of_its_element": {"In 5s": 0.06, "In 5p": 0.63, "Ga 4s": 0.052, "Ga 4p": 0.65}}, "ground_state": {"method": "r²SCAN", "program": "our DFT code", "energy_above_hull_meV_per_atom": 12, "magnetic_order": "none"}, "notes_on_the_results": {"notes": ["Within 1.5 eV of the Fermi level the density of states, per eV and atom and averaged over about 0.1 eV, is highest (0.41) at +0.95 eV. Within 1.5 eV of the Fermi level it is lowest (0.27) at +1.35 eV.", "The rest of the states lies in shells that aren't named, such as most elements' outer s, or in no orbital, as between the atoms. At the Fermi level it is so large that the named shells are a poor description. Most metals' empty p shells aren't projected on, so their neighbours' counts and shares take in part of that weight."]}, "run_times": {"this_property": ["Our DFT code, r²SCAN single point with density of states (16 atoms, 192 k-points, 900-point k-mesh for the density of states): 28 s on 16 vCPUs (AMD EPYC)."]}}